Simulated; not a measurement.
{"defect": "a vacancy of Ga", "passivant": "2 H", "place": "3.2 Å into the Al₀.₂₅Ga₀.₇₅N from interface 1, the metal face, (0001), of Al₀.₂₅Ga₀.₇₅N under Si₃N₄", "stack": "Si₃N₄ on the polar faces of Al₀.₂₅Ga₀.₇₅N", "series": ["H at one Ga vacancy (at Ga120, a vacancy of Ga) in a stack of Si₃N₄ on the polar faces of Al₀.₂₅Ga₀.₇₅N, by the number of passivating atoms", "2 H, at the vacancy that Ga120 leaves in a stack of Si₃N₄ on the polar faces of Al₀.₂₅Ga₀.₇₅N, and in stacks of the same bonding, by the channel's share of Al"], "model": "The clean cell has 292 atoms and is 11.5 × 11.5 Å in the plane. It repeats 12 Å of Al₀.₂₅Ga₀.₇₅N and 11 Å of amorphous Si₃N₄, with no vacuum. In the plane the Al₀.₂₅Ga₀.₇₅N has r²SCAN's lattice constant of GaN (a = 3.184 Å). About a quarter of each plane's cations are Al, at random, but its band edges are an ordered alloy's. The film is one small network of about 3.0 g/cm³, which stands in for the glass. 10% of its atoms are H, which its band edges and permittivity leave out. Interface 1 has ten Ga–N and three Al–N bonds to the film. Interface 2 has seven N–Si bonds to the film, with three threefold N atoms left unbonded to it. Both faces' bonding was chosen by counting electrons, to fill every bond and to offset the crystal's polarisation. In r²SCAN the highest filled level, which lies mostly on N in the film, is 0.5 eV over the channel's valence edge. The cell has one twofold N atom, five fourfold N atoms and one fivefold Si atom. The cell has the bonds of a model of Si₃N₄ on the polar faces of GaN. That is one of 48 networks that were annealed by switching bonds under a model of springs, with 21 H atoms on chosen sorts of site. The learned potential PET-MAD relaxed the lowest, and r²SCAN chose among eight for a low energy, a clean gap, a small field in the channel and a usual density. The cell was aged until 47 anneals and pushes with PET-MAD proposed nothing that r²SCAN put 0.01 eV lower. r²SCAN then relaxed its atoms and its period. A real interface has many local structures, and this is only one.", "method": "Plane-wave PAW DFT in our DFT code, with waves that fade out about a cutoff of 510 eV and end at 561, the one k-point (¼, ¼, ¼) and 0.01 eV of Gaussian smearing. The meta-GGA r²SCAN and the screened hybrid HSE06 each relaxed all the atoms, at a fixed lattice. The learned potential PET-MAD, which knows no charge, relaxed 86 starts of the bare defect and 56 with the passivant, and proposed their forms. Rough neutral single points, and then the relaxed states' orbitals, suggested which charges could be stable with the Fermi level between about 0.0 and 4.0 eV on HSE06's scale below. No charge past ±4 was tried, nor past ±2 in a cell that differs from the clean one only by an O atom or an added H. This case is an exception, as its search went on to +5. r²SCAN relaxed the likeliest forms, and any that were built by rule, with the charge +4, +3, +2, +1, 0, −1, −2 or −3 when bare and +5, +3, +2, +1, 0 or −1 with the passivant. In each charge that the bare defect or the passivated one held, it also relaxed any new form among the lowest two that another learned potential found from those forms and 32 or more distortions. For the bare and the passivated defect that search had two rounds, whose starts and forms are counted together, repeats included. The second had more and other distortions, and handed up to twice as many forms to r²SCAN. HSE06 relaxed the lowest of them, and further starts. Each charge's lowest state was then solved again with a free spin and a search for lower electronic states. A charge counts only if it stays at the defect, and its periodic images are removed by this study's own solution of Komsa and Pasquarello's model for layered dielectrics. The single points are only of the charges that HSE06 holds. So small a cell can't show a shallow level. A layer's band edges are calculated apart, in the same functional on a k-mesh, and lined up by the potential at its inner atoms. They are the bulk material's, and lack a thin layer's confinement, though a monolayer's are those of the lone sheet. A crystal's have r²SCAN's shift from spin–orbit coupling, which nothing else has, and a glass's lie in the tails of its bands. No energy has vibrations or temperature.", "known_errors": "Against 10 measured activation energies of H₂'s reaction with dangling bonds and of the H's loss, with zero-point terms, HSE06 was 0.35 eV off on average (16% of their size). That missed our marks, but beat predicting no change between like cases. The others' mean misses were: HISS 0.36 eV (17%), r²SCAN 0.39 eV (18%). At the Si and Ge of a channel, its barriers counted from H₂ in the gas were on average 0.33 eV too low (21%), and its energies to free an H atom 0.48 eV too high (18%). Some of the measured barriers count from H₂ dissolved in the oxide, which could move that first error by 0.1 eV (6%) either way. Those are all in Si, SiGe, SiC or SiO₂, and no other material's, passivant's or step's energy was checked. r²SCAN's anharmonic X–H stretches were on average 2.6% from 12 measured ones, some of them on free surfaces. That failed our check, as it did no better between like cases than predicting no change. Against 10 measured levels of dangling bonds at Si and SiC under SiO₂, HSE06 was 0.58 eV off on average (28% of the gap). That failed our check, as it did no better between like cases than predicting no change. On Si its +1/0 levels were on average 0.31 eV too low (28%), and its 0/−1 levels 0.13 eV too high (12%). On SiC those of a C adatom over a second-layer C, which may not be the measured centre, were 2.01 eV too high (62%). On the hollow site, which was tried afterwards, its +1/0 level was 0.43 eV too low (13%), and its 0/−1 level 0.92 eV too high (28%). Against 46 measured levels of main-group defects in bulk crystals, placed in the middle of such stacks' channels, HSE06 gave a value for 43, and was 0.13 eV off on average (7% of the gap). That missed our marks, but beat predicting no change between like cases. Against 24 measured levels of transition metals placed likewise, HSE06 was 0.18 eV off on average (13% of the gap). That passed our check. Against 9 measured levels in insulators, which are less surely assigned, HSE06 gave a value for 7, and was 0.54 eV off on average (8% of the insulator's calculated gap), mostly too low. That missed our marks, but beat predicting no change between like cases. Against 36 measured valence offsets at insulators, HSE06 was 0.73 eV off on average (36% of their size), mostly too low. That missed our marks, but beat predicting no change between like cases. HSE06's isotropic hyperfine couplings were a median of 22% from 9 measured ones. That missed our marks, but beat predicting no change between like cases. This stack's HSE06 barrier for holes from Al₀.₂₅Ga₀.₇₅N into amorphous Si₃N₄, at its (0001) face, is 0.83 eV (19% of the latter layer's calculated gap) under one laboratory's measurement. This stack's HSE06 barrier for electrons from Al₀.₂₅Ga₀.₇₅N into amorphous Si₃N₄, at its (0001) face, is 0.70 eV (94%) over one laboratory's measurement. At the nitride's K centre (a dangling bond on Si with three N behind it), HSE06 had the neutral's spin on that Si, as measured, at 6 of 6 sites, and the measured negative U at 2 of 6 sites (with no value at 1). The mean of its two levels was 1.22 eV too low (27% of the gap). This is no independent check. A 4×4 k-mesh moved r²SCAN's formation energies of seven defects by up to 0.03 eV (about 1%) in a stack on Si that is 12 Å wide, and a Si vacancy's by 0.18 eV (about 5%) in one of 11 Å. The search for forms had one round unless the method says two, and it can miss a lower one, above all in a glass. After one round, a harder search put some charge over 0.1 eV lower in r²SCAN in 18 of 70 random defects, by 0.55 eV on average (19% of those formation energies) and up to 1.3. After two, a third round did so in 8 of 50 others, by 0.47 eV on average (23% of those formation energies) and up to 1.0. A state with fewer than two unpaired electrons had our DFT code's light search for lower electronic states, and its standard one lowered none of 180 such states. In 139 defects, VASP's r²SCAN levels on the same structures differed by 0.02 eV on average (0.8% of the first layer's HSE06 gap). In 73 cases drawn at random, a wider search from another seed found a passivated form over 0.1 eV lower in r²SCAN for 21, by up to 3.44 eV (74% of its binding energy). In 69 cases, VASP's r²SCAN binding energy on the same structures differed by 0.03 eV on average (0.5%).", "notes": ["The lone interstitial: In HSE06's charge +1 it brings the new bonds N5–Al50 and N65–H293. In HSE06's charge −1 it brings the new bonds Al50–H293, Al51–H293 and Al56–H293.", "In HSE06 the valence band of amorphous Si₃N₄ reaches into the gap of Al₀.₂₅Ga₀.₇₅N, to 0.78 eV, so a level or a Fermi level under that lies in that band.", "Bare: In HSE06's charge +4, +3 and +2 a neighbouring N has moved into the vacant site and left its own, which makes another defect. So a level between such a charge and another joins two different defects.", "Bare: In HSE06 these atoms have left their sites in the clean stack, by up to 2.9 Å: in charge +2, N104. The energies and levels of such a charge include that rearrangement.", "Bare: In charge +1 the atoms ended in different forms in HSE06 and r²SCAN, so part of their difference is one of structure.", "Bare: HSE06's charge +1 has opposed spins, and is a broken-symmetry state."], "conventions": "Edges, levels and orbitals count from each functional's own valence edge of Al₀.₂₅Ga₀.₇₅N, where that layer comes nearest to the bare defect, though a lone interstitial inside that layer counts from the edge at its own place. A built-in field makes that edge vary with depth, which moves any energy that changes the charge. A binding energy is what it takes to remove the passivant, and a reaction energy is negative where passivation gives energy off. An energy at an edge or at mid-gap has the Fermi level there in Al₀.₂₅Ga₀.₇₅N, and each defect in its lowest held charge. Atoms keep their numbers in the clean stack, added ones follow those, and z runs across the layers. Each near atom is at its periodic image nearest the defect, so a bond may cross the cell's edge. An IAO charge is an atom's charge in our DFT code's intrinsic atomic orbitals.", "band_edges_eV": {"HSE06": {"Al₀.₂₅Ga₀.₇₅N": {"valence": 0.0, "conduction": 3.72}, "amorphous Si₃N₄": {"valence": 0.78, "conduction": 5.23}}, "HISS": {"Al₀.₂₅Ga₀.₇₅N": {"valence": 0.0, "conduction": 4.6}, "amorphous Si₃N₄": {"valence": 0.71, "conduction": 5.98}}, "TASK": {"Al₀.₂₅Ga₀.₇₅N": {"valence": 0.0, "conduction": 3.68}, "amorphous Si₃N₄": {"valence": 0.88, "conduction": 5.39}}, "r²SCAN": {"Al₀.₂₅Ga₀.₇₅N": {"valence": 0.0, "conduction": 2.9}, "amorphous Si₃N₄": {"valence": 0.84, "conduction": 4.39}}, "G₀W₀ from HSE06, in the bulk crystal, on HSE06's scale, with no like correction to the defect's levels": {"known_error": "G₀W₀'s edges aren't shown to be better than the hybrids'. It has no vertex terms or vibrations, its gap of Si is 1.41 eV, or 26% over the 1.12 measured at room temperature, and a start from r²SCAN made seven crystals' gaps 6 to 15% narrower.", "Al₀.₂₅Ga₀.₇₅N": {"valence": -0.83, "conduction": 3.66}}}, "binding_energy_eV": {"against 2 free H atoms": {"with both in charge +2": {"HSE06": 8.65, "HISS": 9.1}, "with both in charge +1": {"HSE06": 9.23, "HISS": 8.86}, "with both in charge 0": {"HSE06": 9.65, "HISS": 9.73, "r²SCAN": 9.41}, "with both in charge −1": {"HSE06": 9.74, "HISS": 9.81, "r²SCAN": 9.53}, "at the valence edge": {"HSE06": 7.34, "HISS": 6.89, "r²SCAN": 8.66}, "at mid-gap": {"HSE06": 9.74, "HISS": 9.81, "r²SCAN": 9.52}, "at the conduction edge": {"HSE06": 6.59, "HISS": 5.91, "r²SCAN": 7.07}}, "against 2 separate atoms of interstitial H, as found at one place 5.8 Å into the Al₀.₂₅Ga₀.₇₅N": {"at the valence edge, where HSE06 gives that the charge +1": {"HSE06": -0.71, "r²SCAN": 1.79}, "at mid-gap, where HSE06 gives that the charge +1": {"HSE06": 5.41, "r²SCAN": 5.54}, "at the conduction edge, where HSE06 gives that the charge −1": {"HSE06": 4.12, "r²SCAN": 4.96}}}, "reaction_energy_at_mid-gap_eV": {"exchanging atoms with H₂ molecules": {"HSE06": -5.21, "HISS": -5.29, "r²SCAN": -4.85}}, "effect on the gap of Al₀.₂₅Ga₀.₇₅N": {"bare, it has a deep level in the gap, though the search didn't reach charge +5, which may be lower; with the passivant, it has a deep level in the gap": ["HSE06", "HISS", "TASK", "r²SCAN"]}, "lowest_held_charges_as_the_Fermi_level_rises_through_that_gap": {"bare": {"HSE06": ["+4", "+3", "0", "−1", "−2", "−3"], "HISS": ["+4", "+3", "+1", "0", "−1", "−2", "−3"], "TASK": ["+3", "+1", "0", "−1", "−2", "−3"], "r²SCAN": ["+3", "0", "−1", "−2", "−3"]}, "passivated": {"HSE06": ["+2", "+1", "0", "−1"], "HISS": ["+2", "0", "−1"], "TASK": ["0", "−1"], "r²SCAN": ["0", "−1"]}}, "charge_transition_levels_eV": {"bare": {"+4/+3": {"HSE06": 0.16, "HISS": 0.61, "TASK": -0.23}, "+3/+2, which are never the lowest together in HSE06": {"HSE06": 1.14, "HISS": 1.6, "TASK": 0.63, "r²SCAN": 0.51}, "+3/0": {"HSE06": 0.99, "HISS": 1.21, "TASK": 0.24, "r²SCAN": 0.25}, "+2/+1, which are never the lowest together in HSE06": {"HSE06": 0.89, "HISS": 0.56, "TASK": -0.21, "r²SCAN": 0.41}, "+1/0, which are never the lowest together in HSE06": {"HSE06": 0.92, "HISS": 1.48, "TASK": 0.29, "r²SCAN": -0.17}, "0/−1": {"HSE06": 1.61, "HISS": 2.07, "TASK": 1.09, "r²SCAN": 1.12}, "−1/−2": {"HSE06": 1.92, "HISS": 2.43, "TASK": 1.41, "r²SCAN": 1.44}, "−2/−3": {"HSE06": 2.37, "HISS": 2.87, "TASK": 1.89, "r²SCAN": 1.9}}, "passivated": {"+2/+1": {"HSE06": 0.31, "HISS": 0.8, "TASK": -0.16}, "+1/0": {"HSE06": 0.51, "HISS": 0.61, "TASK": -0.21}, "0/−1": {"HSE06": 1.51, "HISS": 1.99, "TASK": 1.0, "r²SCAN": 1.0}}}, "agreement_of_the_functionals": {"spread_of_the_binding_energy_at_mid-gap": "0.29 eV, or 3% of HSE06's binding energy", "all_give_the_reaction_with_the_elements_one_sign": true}, "bare_at_mid-gap_in_HSE06": [{"charge": "−1", "net_spin_moment_mu_B": 2, "atoms": [{"atom": "N105", "bonds_angstrom": {"Ga90": 1.923, "Ga119": 1.924, "Ga114": 1.924}, "bond_angles_degrees": [114.7, 115.9, 116.9], "iao_charge": -0.58, "iao_charge_in_the_clean_stack": -0.85}, {"atom": "N97", "bonds_angstrom": {"Al106": 1.891, "Ga111": 1.935, "Ga82": 1.946}, "bond_angles_degrees": [113.4, 117.6, 119.1], "iao_charge": -0.63, "iao_charge_in_the_clean_stack": -0.9}, {"atom": "N104", "bonds_angstrom": {"Ga89": 1.847, "Ga118": 1.865, "Ga108": 1.866}, "bond_angles_degrees": [110.1, 111.0, 114.2], "iao_charge": -0.91, "iao_charge_in_the_clean_stack": -0.85}, {"atom": "N135", "bonds_angstrom": {"Ga150": 1.857, "Ga142": 1.876, "Ga149": 1.886}, "bond_angles_degrees": [112.8, 115.6, 126.1], "iao_charge": -0.89, "iao_charge_in_the_clean_stack": -0.83}], "distances_across_the_defect_angstrom": {"N105–N104": 3.46, "N97–N104": 3.53, "N105–N97": 3.64, "N97–N135": 3.69, "N105–N135": 3.69, "N104–N135": 3.75}, "largest_move_of_a_host_atom_angstrom": {"within 5 Å": 0.3, "beyond": 0.07}, "hirshfeld_spins": {"N97": 0.74, "N105": 0.74}, "hyperfine_couplings_MHz": [{"atom": "N105", "isotope": "N-14", "isotropic": 18.6, "principal_values": [-0.6, -0.5, 57.0]}, {"atom": "N97", "isotope": "N-14", "isotropic": 16.8, "principal_values": [-2.7, -2.3, 55.3]}, {"atom": "N104", "isotope": "N-14", "isotropic": 5.4, "principal_values": [3.4, 3.7, 9.0]}, {"atom": "N100", "isotope": "N-14", "isotropic": 2.5, "principal_values": [1.3, 1.3, 4.8]}], "localised_orbitals": [{"eV": 0.72, "spin": "up", "filling": 1.0, "share_on_the_near_atoms": 0.38, "largest_shares": {"N104": 0.3, "N261": 0.12, "N281": 0.05, "N253": 0.05}}, {"eV": 0.78, "spin": "down", "filling": 1.0, "share_on_the_near_atoms": 0.45, "largest_shares": {"N104": 0.27, "N253": 0.13, "N243": 0.06, "N135": 0.06}}, {"eV": 0.94, "spin": "up", "filling": 1.0, "share_on_the_near_atoms": 0.57, "largest_shares": {"N135": 0.44, "N253": 0.18}}, {"eV": 1.12, "spin": "down", "filling": 1.0, "share_on_the_near_atoms": 0.72, "largest_shares": {"N135": 0.41, "N104": 0.22, "N253": 0.09}}, {"eV": 2.35, "spin": "down", "filling": 0.0, "share_on_the_near_atoms": 0.84, "largest_shares": {"N97": 0.34, "N105": 0.3, "N104": 0.06}}, {"eV": 2.66, "spin": "down", "filling": 0.0, "share_on_the_near_atoms": 0.83, "largest_shares": {"N105": 0.38, "N97": 0.35}}], "included_correction_for_periodic_images_eV": 0.1}], "passivated_in_HSE06": [{"charge": "+2", "net_spin_moment_mu_B": 1, "atoms": [{"atom": "H293", "bonds_angstrom": {"N105": 1.014}, "iao_charge": 0.27}, {"atom": "H294", "bonds_angstrom": {"N97": 1.015}, "iao_charge": 0.27}, {"atom": "N105", "bonds_angstrom": {"H293": 1.014, "Ga119": 1.941, "Ga114": 1.95, "Ga90": 1.97}, "bond_angles_degrees": [105.3, 107.5, 109.5, 111.2, 111.4, 111.5], "iao_charge": -0.81, "iao_charge_in_the_clean_stack": -0.85}, {"atom": "N97", "bonds_angstrom": {"H294": 1.015, "Al106": 1.906, "Ga111": 1.953, "Ga82": 1.992}, "bond_angles_degrees": [103.6, 105.6, 109.9, 110.4, 112.5, 114.0], "iao_charge": -0.86, "iao_charge_in_the_clean_stack": -0.9}, {"atom": "N104", "bonds_angstrom": {"Ga89": 1.942, "Ga118": 1.942, "Ga108": 1.945}, "bond_angles_degrees": [111.0, 111.1, 122.0], "iao_charge": -0.61, "iao_charge_in_the_clean_stack": -0.85}, {"atom": "N135", "bonds_angstrom": {"N253": 1.646, "Ga149": 1.947, "Ga150": 2.131, "Ga142": 2.143}, "bond_angles_degrees": [66.6, 111.9, 112.4, 117.1, 119.5, 121.5], "iao_charge": -0.54, "iao_charge_in_the_clean_stack": -0.83}], "distances_across_the_defect_angstrom": {"N105–N97": 3.37, "N105–N104": 3.46, "N97–N104": 3.49, "N105–N135": 4.35, "N104–N135": 4.37, "N97–N135": 4.39}, "new_bonds_angstrom": {"N97–H294": 1.01, "N105–H293": 1.01, "N135–N253": 1.65}, "largest_move_of_a_host_atom_angstrom": {"within 5 Å": 1.17, "beyond": 0.24}, "hirshfeld_spins": {"N104": 0.73}, "hyperfine_couplings_MHz": [{"atom": "Ga89", "isotope": "Ga-69", "isotropic": -101.2, "principal_values": [-106.1, -102.8, -94.8]}, {"atom": "Ga108", "isotope": "Ga-69", "isotropic": -102.4, "principal_values": [-105.1, -102.3, -99.7]}, {"atom": "N104", "isotope": "N-14", "isotropic": 29.2, "principal_values": [-8.3, -8.3, 104.2]}, {"atom": "Ga118", "isotope": "Ga-69", "isotropic": -98.1, "principal_values": [-100.6, -97.3, -96.4]}], "localised_orbitals": [{"eV": 1.0, "spin": "down", "filling": 0.0, "share_on_the_near_atoms": 0.77, "largest_shares": {"N104": 0.63}}, {"eV": 3.21, "spin": "up", "filling": 0.0, "share_on_the_near_atoms": 0.38, "largest_shares": {"N135": 0.19, "N253": 0.15, "Ga150": 0.09, "Ga142": 0.07}}, {"eV": 3.24, "spin": "down", "filling": 0.0, "share_on_the_near_atoms": 0.37, "largest_shares": {"N135": 0.19, "N253": 0.15, "Ga150": 0.09, "Ga142": 0.07}}], "included_correction_for_periodic_images_eV": 0.35}, {"charge": "+1", "net_spin_moment_mu_B": 0, "atoms": [{"atom": "H293", "bonds_angstrom": {"N105": 1.02}, "iao_charge": 0.29}, {"atom": "H294", "bonds_angstrom": {"N97": 1.021}, "iao_charge": 0.29}, {"atom": "N105", "bonds_angstrom": {"H293": 1.02, "Ga119": 1.936, "Ga114": 1.939, "Ga90": 1.96}, "bond_angles_degrees": [102.9, 104.8, 111.3, 111.5, 111.6, 114.2], "iao_charge": -0.82, "iao_charge_in_the_clean_stack": -0.85}, {"atom": "N97", "bonds_angstrom": {"H294": 1.021, "Al106": 1.896, "Ga111": 1.949, "Ga82": 1.982}, "bond_angles_degrees": [101.1, 103.0, 110.2, 112.9, 114.0, 114.5], "iao_charge": -0.87, "iao_charge_in_the_clean_stack": -0.9}, {"atom": "N104", "bonds_angstrom": {"Ga118": 1.903, "Ga108": 1.904, "Ga89": 1.92}, "bond_angles_degrees": [103.4, 103.7, 116.5], "iao_charge": -0.94, "iao_charge_in_the_clean_stack": -0.85}, {"atom": "N135", "bonds_angstrom": {"N253": 1.622, "Ga149": 1.945, "Ga150": 2.132, "Ga142": 2.143}, "bond_angles_degrees": [71.6, 111.0, 111.3, 115.3, 119.6, 121.6], "iao_charge": -0.54, "iao_charge_in_the_clean_stack": -0.83}], "distances_across_the_defect_angstrom": {"N105–N104": 3.25, "N97–N104": 3.29, "N105–N97": 3.37, "N104–N135": 4.1, "N105–N135": 4.34, "N97–N135": 4.37}, "new_bonds_angstrom": {"N97–H294": 1.02, "N105–H293": 1.02, "N135–N253": 1.62}, "largest_move_of_a_host_atom_angstrom": {"within 5 Å": 1.16, "beyond": 0.23}, "localised_orbitals": [{"eV": -0.25, "spin": "both", "filling": 1.0, "share_on_the_near_atoms": 0.48, "largest_shares": {"N104": 0.32, "N103": 0.05}}], "included_correction_for_periodic_images_eV": 0.05}, {"charge": "0", "net_spin_moment_mu_B": 1, "atoms": [{"atom": "H293", "bonds_angstrom": {"N105": 1.021}, "iao_charge": 0.29}, {"atom": "H294", "bonds_angstrom": {"N97": 1.022}, "iao_charge": 0.29}, {"atom": "N105", "bonds_angstrom": {"H293": 1.021, "Ga119": 1.943, "Ga114": 1.945, "Ga90": 1.955}, "bond_angles_degrees": [102.4, 105.0, 110.9, 111.3, 112.5, 114.2], "iao_charge": -0.82, "iao_charge_in_the_clean_stack": -0.85}, {"atom": "N97", "bonds_angstrom": {"H294": 1.022, "Al106": 1.903, "Ga111": 1.957, "Ga82": 1.98}, "bond_angles_degrees": [100.6, 103.3, 110.0, 113.7, 113.8, 114.2], "iao_charge": -0.87, "iao_charge_in_the_clean_stack": -0.9}, {"atom": "N104", "bonds_angstrom": {"Ga89": 1.878, "Ga118": 1.884, "Ga108": 1.884}, "bond_angles_degrees": [106.9, 107.6, 113.0], "iao_charge": -0.94, "iao_charge_in_the_clean_stack": -0.85}, {"atom": "N135", "bonds_angstrom": {"Ga149": 1.965, "Ga150": 1.966, "Ga142": 1.98}, "bond_angles_degrees": [114.3, 118.0, 127.1], "iao_charge": -0.59, "iao_charge_in_the_clean_stack": -0.83}], "distances_across_the_defect_angstrom": {"N105–N104": 3.25, "N97–N104": 3.3, "N105–N97": 3.38, "N105–N135": 3.76, "N97–N135": 3.76, "N104–N135": 3.83}, "new_bonds_angstrom": {"N97–H294": 1.02, "N105–H293": 1.02}, "largest_move_of_a_host_atom_angstrom": {"within 5 Å": 0.51, "beyond": 0.08}, "hirshfeld_spins": {"N135": 0.75}, "hyperfine_couplings_MHz": [{"atom": "N135", "isotope": "N-14", "isotropic": 33.3, "principal_values": [-5.6, -5.4, 110.8]}, {"atom": "Ga150", "isotope": "Ga-69", "isotropic": -104.1, "principal_values": [-110.3, -104.8, -97.3]}, {"atom": "Ga149", "isotope": "Ga-69", "isotropic": -102.3, "principal_values": [-104.3, -101.8, -100.9]}, {"atom": "Ga142", "isotope": "Ga-69", "isotropic": -98.3, "principal_values": [-103.4, -98.4, -93.1]}], "localised_orbitals": [{"eV": 0.16, "spin": "up", "filling": 1.0, "share_on_the_near_atoms": 0.34, "largest_shares": {"N104": 0.25, "N7": 0.12}}, {"eV": 2.31, "spin": "down", "filling": 0.0, "share_on_the_near_atoms": 0.73, "largest_shares": {"N135": 0.66}}], "included_correction_for_periodic_images_eV": 0.0}, {"charge": "−1", "net_spin_moment_mu_B": 0, "atoms": [{"atom": "H293", "bonds_angstrom": {"N105": 1.021}, "iao_charge": 0.3}, {"atom": "H294", "bonds_angstrom": {"N97": 1.022}, "iao_charge": 0.3}, {"atom": "N105", "bonds_angstrom": {"H293": 1.021, "Ga90": 1.943, "Ga119": 1.946, "Ga114": 1.947}, "bond_angles_degrees": [101.8, 107.7, 111.2, 111.3, 111.5, 112.8], "iao_charge": -0.82, "iao_charge_in_the_clean_stack": -0.85}, {"atom": "N97", "bonds_angstrom": {"H294": 1.022, "Al106": 1.905, "Ga111": 1.959, "Ga82": 1.968}, "bond_angles_degrees": [100.0, 106.4, 110.1, 110.5, 113.9, 114.6], "iao_charge": -0.87, "iao_charge_in_the_clean_stack": -0.9}, {"atom": "N104", "bonds_angstrom": {"Ga89": 1.858, "Ga118": 1.875, "Ga108": 1.876}, "bond_angles_degrees": [108.8, 109.6, 112.9], "iao_charge": -0.94, "iao_charge_in_the_clean_stack": -0.85}, {"atom": "N135", "bonds_angstrom": {"Ga150": 1.865, "Ga142": 1.884, "Ga149": 1.889}, "bond_angles_degrees": [112.3, 115.2, 125.1], "iao_charge": -0.92, "iao_charge_in_the_clean_stack": -0.83}], "distances_across_the_defect_angstrom": {"N105–N104": 3.28, "N97–N104": 3.34, "N105–N97": 3.39, "N97–N135": 3.52, "N105–N135": 3.53, "N104–N135": 3.67}, "new_bonds_angstrom": {"N97–H294": 1.02, "N105–H293": 1.02}, "largest_move_of_a_host_atom_angstrom": {"within 5 Å": 0.26, "beyond": 0.07}, "localised_orbitals": [{"eV": 0.63, "spin": "both", "filling": 1.0, "share_on_the_near_atoms": 0.4, "largest_shares": {"N104": 0.29, "N253": 0.08, "N261": 0.06}}, {"eV": 0.92, "spin": "both", "filling": 1.0, "share_on_the_near_atoms": 0.56, "largest_shares": {"N135": 0.41, "N253": 0.18, "N243": 0.07, "N104": 0.06}}], "included_correction_for_periodic_images_eV": 0.1, "near_atoms_angstrom": {"H293": [-0.87, 0.34, -0.1], "H294": [0.94, -0.05, -0.07], "N105": [-1.48, 1.08, -0.46], "N97": [1.83, 0.32, -0.43], "N104": [-0.53, -2.06, -0.49], "N135": [-0.02, -0.06, 2.55], "Ga82": [1.7, 0.25, -2.39], "Ga90": [-1.4, 1.02, -2.4], "Ga114": [-0.95, 2.83, 0.22], "Al106": [2.16, 2.05, 0.29], "N75": [-0.07, -0.24, -3.04], "Ga89": [-0.5, -2.03, -2.35], "Ga111": [3.06, -1.06, 0.22], "Ga119": [-3.22, 0.51, 0.19], "Ga149": [-0.48, -1.89, 2.68], "Ga108": [0.8, -3.24, 0.12], "Ga118": [-2.24, -2.51, 0.11], "Ga150": [-1.42, 1.13, 2.86], "Ga142": [1.78, 0.25, 2.99], "N96": [2.6, -2.79, -0.53], "N134": [-3.16, 0.54, 2.15], "N102": [-3.66, -1.26, -0.46], "N126": [3.06, -1.06, 2.18]}}], "hydrogen's_vibrations_in_r²SCAN": {"charge": "−1", "stretches_with_only_that_bond's_atoms_moving_per_cm": [{"bond": "N97–H294", "length_angstrom": 1.025, "with_H": {"harmonic": 3358, "anharmonic_fundamental": 3189}, "with_D": {"harmonic": 2454, "anharmonic_fundamental": 2363}}], "harmonic_modes_of_its_H_with_all_other_atoms_held_per_cm": [823, 912, 959, 1096, 3238, 3270], "their_zero_point_energy_eV": {"H": 0.638, "D": 0.452}}, "higher_forms_with_the_passivant": {"charge 0": {"r²SCAN": [{"eV_higher": 0.05, "net_spin_moment_mu_B": 1, "new_bonds_angstrom": {"N104–H294": 1.02, "N105–H293": 1.02}}, {"eV_higher": 0.22, "net_spin_moment_mu_B": 1, "new_bonds_angstrom": {"N104–H293": 1.02, "N135–H294": 1.03}}, {"eV_higher": 0.28, "net_spin_moment_mu_B": 1, "new_bonds_angstrom": {"N105–H293": 1.02, "N135–H294": 1.03}}, {"eV_higher": 0.49, "net_spin_moment_mu_B": 1, "new_bonds_angstrom": {"N105–H293": 1.03, "N135–H294": 1.03}}, {"eV_higher": 2.82, "net_spin_moment_mu_B": 1, "new_bonds_angstrom": {"N75–H294": 1.01, "Ga82–H294": 1.89, "N135–H293": 1.03}, "broken_bonds_angstrom": {"N75–Ga82": 2.84}}]}, "charge −1": {"r²SCAN": [{"eV_higher": 0.05, "net_spin_moment_mu_B": 0, "new_bonds_angstrom": {"N97–H293": 1.03, "N104–H294": 1.02}}, {"eV_higher": 0.13, "net_spin_moment_mu_B": 0, "new_bonds_angstrom": {"N104–H293": 1.03, "N135–H294": 1.03}}, {"eV_higher": 0.17, "net_spin_moment_mu_B": 0, "new_bonds_angstrom": {"N105–H293": 1.03, "N135–H294": 1.03}}, {"eV_higher": 2.69, "net_spin_moment_mu_B": 0, "new_bonds_angstrom": {"N75–H293": 1.03, "Ga90–H293": 1.91, "N97–H294": 1.03}, "broken_bonds_angstrom": {"N75–Ga90": 2.68}}, {"eV_higher": 2.95, "net_spin_moment_mu_B": 0, "new_bonds_angstrom": {"N75–H294": 1.01, "Ga82–H294": 1.88, "N135–H293": 1.03}, "broken_bonds_angstrom": {"N75–Ga82": 2.82}}]}}, "charges_tried_and_not_held_with_the_passivant": {"HSE06": {"+3": "a hole lay in the stack's own filled states, wholly or in part"}, "r²SCAN": {"+3": "a hole lay in the stack's own filled states, wholly or in part", "+2": "a hole lay in the stack's own filled states, wholly or in part"}}, "run_times": ["r²SCAN relaxation in our DFT code, 87 runs (291 to 293 atoms): 58 to 1,696 s each on 16 vCPUs (AMD EPYC, AMD EPYC 9755, Intel Xeon, Intel Xeon 6975P-C, Intel Xeon Platinum 8259CL).", "search of the defect's forms with the learned potential PET-MAD, 7 runs (291 to 293 atoms): 269 to 677 s each on 16 vCPUs (AMD EPYC, Intel Xeon).", "r²SCAN single point with a search for lower states in our DFT code, 13 runs (291 to 293 atoms): 136 to 737 s each on 16 vCPUs (AMD EPYC, Intel Xeon).", "r²SCAN rough single points on the proposed forms in our DFT code, 25 runs (291 to 293 atoms): 47 to 424 s each on 16 vCPUs (AMD EPYC, AMD EPYC 9755, Intel Xeon, Intel Xeon 6975P-C, Intel Xeon Platinum 8488C).", "relaxations with a learned potential, and not DFT, 25 runs (291 to 293 atoms): 4 to 18 s each on one shared H100.", "HSE06 relaxation in our DFT code, 7 runs (291 to 292 atoms): 329 to 1,383 s each on 16 vCPUs (AMD EPYC, Intel Xeon).", "HSE06 single point with a search for lower states in our DFT code, 4 runs (292 to 293 atoms): 33 to 58 s each on one H200.", "HSE06 relaxation in our DFT code, 8 runs (291 atoms): 533 to 1,087 s each on 32 vCPUs (AMD EPYC, Intel Xeon).", "HSE06 single point with a search for lower states in our DFT code, 9 runs (291 atoms): 725 to 5,133 s each on 32 vCPUs (AMD EPYC, Intel Xeon).", "HISS single point with a search for lower states in our DFT code, 8 runs (291 atoms): 808 to 2,241 s each on 32 vCPUs (AMD EPYC, Intel Xeon).", "HISS single point with a search for lower states in our DFT code (292 atoms): 59 s on one H200.", "TASK single point with a search for lower states in our DFT code, 9 runs (291 to 292 atoms): 134 to 1,354 s each on 16 vCPUs (AMD EPYC, Intel Xeon).", "r²SCAN relaxation in our DFT code, 48 runs (293 atoms): 11 to 42 s each on one H100.", "r²SCAN single point with a search for lower states in our DFT code, 2 runs (293 atoms): 17 to 23 s each on one H100.", "HSE06 relaxation in our DFT code, 5 runs (293 atoms): 18 to 57 s each on one H100.", "HSE06 single point with a search for lower states in our DFT code, 4 runs (293 atoms): 37 to 50 s each on one H100.", "HISS single point with a search for lower states in our DFT code, 4 runs (293 atoms): 50 to 78 s each on one H100.", "TASK single point with a search for lower states in our DFT code, 4 runs (293 atoms): 13 to 20 s each on one H100.", "r²SCAN displacements of hydrogen in our DFT code (293 atoms): 996 s on 16 vCPUs (AMD EPYC 9755).", "HSE06 relaxation in our DFT code, 5 runs (293 atoms): 14 to 27 s each on one H200."]}